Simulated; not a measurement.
{"formula": "Cu2CdSnSe2S2", "space_group": "Fmm2", "property": "point defect", "of": {"defect": "In on Cd's site"}, "method": {"name": "DD-RSH-CAM supercell at one k-point, with the atoms held where r²SCAN left them after a search in PBEsol, and corrected for its size", "program": "VASP 6.6.1, with our DFT code for the band gap and the permittivities, and pydefect 0.10.1 for the correction", "known_error": "Seventeen donors' levels were 0.19 eV from measured ones on average, but the six deeper than 0.1 eV were 0.4 off and the worst 1.7."}, "notes": ["Charges from +1 to −1 were calculated, in a supercell of 48 atoms whose images lie 10.6 Å apart. There, at one mean-value k-point, away from Γ, VASP relaxed nine defect structures with PBEsol, and then, with r²SCAN, the best at each charge that the defect held. A relaxation stops, often at its first step in the second functional, once it is predicted to gain under 4 meV more in the first or 8 meV in the second, and that gain is counted. One that runs out of steps may have up to 50 meV left. The size correction (after Kumagai and Oba) uses a static permittivity of 12.5 to 12.8 by axis, from our DFT code's perturbation theory with r²SCAN. That functional gives this crystal a direct gap of only 0.19 eV, so the permittivity is a rough one, from a coarse k-mesh that avoids the points of high symmetry.", "A shallow level's depth isn't the hybrid's own, since the model takes its mass and permittivity from the study in r²SCAN.", "The remaining notes are on the crystal's structure and ground state.", "r²SCAN puts Cu's and Ag's filled d levels too high, so such a compound's gap is typically 0.6 to 1.1 eV too narrow, and can close."], "caution": "Some of these results are doubtful; see the notes after them.", "values": {"host_band_gap_eV": 1.14, "stable_charges": [1, 0], "transition_levels": [{"charges": "+1/0", "above_valence_band_eV": 1.14, "below_conduction_band_eV": 0.0, "kind": "shallow donor"}]}, "structure": {"cell": {"a": 8.08, "b": 8.071, "c": 11.194}, "sites": [["Cu", "8b", 0.25, 0.25, 0], ["Cd", "4a", 0, 0, 0.2282], ["Sn", "4a", 0, 0, 0.7345], ["Se", "8d", 0.2464, 0, 0.8776], ["S", "8c", 0, 0.2393, 0.5976]], "relaxed_in": "r²SCAN", "starting_structure": "a calculated one from the Open Quantum Materials Database"}, "ground_state": {"method": "r²SCAN", "program": "our DFT code", "energy_above_hull_meV_per_atom": 20, "magnetic_order": "none"}, "notes_on_the_results": {"notes": ["Those differ slightly, which adds to the error of any difference between the runs, and can by itself fail a check.", "VASP then ran DD-RSH-CAM on two of the defect's structures and on the perfect cell, with the atoms held. Those are the states that were stable in r²SCAN or might become so, and the hybrid hasn't tested any other charge. The valence-band top is the perfect cell's highest level, moved by r²SCAN's step from its k-point to the true top, and the gap of 1.1 eV is DD-RSH-CAM's by our DFT code. These values leave out spin–orbit coupling, which narrows the ground state's gap by 0.02 eV. DD-RSH-CAM's share of exact exchange falls from 100% at short range to 9% at long range, which is the inverse of the crystal's electronic permittivity, and is half way between at 0.4 Å. In our tests DD-RSH-CAM gives Cu₂O its measured gap, but makes those of CuCl, CuBr and CuI 0.5 to 0.8 eV too wide.", "As the Fermi level rises through the gap, the defect's charge goes from +1 to 0. (+1/0) is shallow: no deeper state of its electron was found, and a hydrogen-like model with a calculated band mass of 0.11 free-electron masses binds it by under 0.01 eV. No negative state was found to be stable in the gap.", "Counting from the valence-band top, the study from r²SCAN's energies, in HSE06's gap of 0.9 eV, has (+1/0) shallow, under 0.01 eV from the conduction-band bottom by a hydrogen-like model.", "At a charge of +1, it has 2 S at 2.52 Å and 2 Se at 2.60 Å, where Cd had 2 S at 2.56 Å and 2 Se at 2.64 Å.", "At a charge of −1 the extra electrons spread widely from each of the search's usual starting structures that settled in PBEsol, whose conduction band lies too low. So three distorted starting structures were relaxed again at a k-point where that band lies 0.20 eV higher. The lowest structure that kept those electrons localised was relaxed in r²SCAN at the usual k-point, and kept them there too.", "With so narrow a gap in r²SCAN the bands are far from parabolic, so the band mass is rough, and so is a shallow level's depth. Only the nearest neighbours are listed, so longer bonds may be left out."]}, "run_times": {"this_property": ["Our DFT code, r²SCAN DFPT permittivity and Born charges with their ground state (8 atoms, 200 k-points, 10×10×10 k-mesh for the density and further k-points of its own for the field's response): 86 s on 16 vCPUs (AMD EPYC).", "Our DFT code, RPA@r²SCAN dielectric matrix at one q-point with its ground state (8 atoms, 4 k-points, 761 empty bands, 150 eV screening cutoff): 35 s on 16 vCPUs (AMD EPYC).", "Our DFT code, DD-RSH-CAM single point (8 atoms, 75 k-points): 86 s on 16 vCPUs (AMD EPYC).", "Our DFT code, DD-RSH-CAM's screened stand-in single point with band energies (8 atoms, 75 k-points, bands at 2 k-points): 78 s on 16 vCPUs (AMD EPYC).", "Our DFT code, r²SCAN single point (8 atoms, 4×4×4 k-mesh): 8 s on 4 vCPUs (AMD EPYC).", "Our DFT code, HSE06 single point with band energies, 2 runs (8 atoms, 75 k-points): 71 s (bands at 2 k-points) and 96 s (bands at 4 k-points) on 16 vCPUs (AMD EPYC).", "Our DFT code, HSE06 single point (8 atoms, 75 k-points): 55 s on 16 vCPUs (AMD EPYC).", "Our DFT code, r²SCAN single point with band energies (8 atoms, 5×5×5 k-mesh, bands at 4 k-points): 13 s on 4 vCPUs (AMD EPYC).", "Our DFT code, r²SCAN DFPT permittivity and Born charges with their ground state (8 atoms, 4×4×4 k-mesh): 3.3 min on 16 vCPUs (AMD EPYC).", "Our DFT code, r²SCAN DFPT Γ-point phonons with their ground state (8 atoms, 4×4×4 k-mesh): 11 min on 16 vCPUs (AMD EPYC).", "pydefect, finite-size charge corrections, 10 runs: 2 to 3 s each on 4 vCPUs, summing to 24 s.", "Its runs, timed or not, include those on the perfect crystal, and the semilocal search for the defect's structures."]}}